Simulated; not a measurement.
{"formula": "Mn2Pt9Ga", "space_group": "P4/mmm", "property": "magnetocrystalline anisotropy and orbital moments", "method": {"name": "r²SCAN with spin–orbit coupling, in the projected form, by second variation, summed by tetrahedra", "program": "dft", "known_error": "On 20 ferromagnetic metals in our tests, given their measured structures and orders, it had the measured easy direction for 16 and the anisotropy constant within a factor of two for 10, but another order can reverse its sign. r²SCAN has no unique form for spins that can tilt. On 60 random magnets with small cells, in the DFT code but with smearing, older PAW data and coarser k-meshes, the spin–orbit part in its multicollinear form, which we trust less, differed from the projected form's by a median of 21%, and had the other sign for 6. In the projected form, second variation came within 10% of self-consistent runs for 56 of the 58 of those that had both."}, "notes": ["The anisotropy field is 2K/M, the magnetic hardness is √(K/μ₀M²), and the bound on the energy product is for a coercivity as large as that field.", "With so heavy an element, second variation can be a third off a self-consistent result.", "The anisotropy is for 0 K, and includes the dipolar energy. We haven't tested the orbital moments against measurements.", "An element's sites are numbered as they come in the structure.", "The remaining notes are on the crystal's structure and ground state.", "r²SCAN can give a metal moments that are too large, or that the real one lacks, and can choose the wrong order."], "structure": {"cell": {"a": 3.915, "c": 11.699}, "sites": [["Mn", "2g", 0, 0, 0.333], ["Pt", "1c", 0.5, 0.5, 0], ["Pt", "2e", 0, 0.5, 0.5], ["Pt", "2h", 0.5, 0.5, 0.3324], ["Pt", "4i", 0, 0.5, 0.166], ["Ga", "1a", 0, 0, 0]], "relaxed_in": "r²SCAN", "starting_structure": "a calculated one from the Alexandria database"}, "values": {"anisotropy_constant_MJ_per_m3": 0.98, "anisotropy_energy_meV_per_magnetic_atom": 0.55, "easy_axis": "c", "direction_is_clear_of_the_k_point_error": true, "anisotropy_field_T": 4.1, "magnetic_hardness_parameter": 1.85, "bound_on_the_energy_product_kJ_per_m3": 71, "spin_magnetisation_T": 0.6, "orbital_moments_μB": {"spins along c": {"Mn": 0.022, "Pt2": 0.017, "Pt3": 0.03, "Pt4": 0.004}, "spins along a": {"Mn": 0.025, "Pt2": 0.021, "Pt3": 0.019, "Pt4": -0.001}}}, "ground_state": {"method": "r²SCAN", "program": "dft", "energy_above_hull_meV_per_atom": 11, "magnetic_order": "ferromagnetic"}, "notes_on_the_results": {"notes": ["Spin–orbit coupling is added to the collinear state by second variation. In r²SCAN the spin moments within atomic spheres are Mn 4.07, Pt2 0.21, Pt3 0.21, Pt4 0.09 μB.", "The easy axis is c. Spins at right angles to it, along a, cost 0.55 meV per magnetic atom more, so K = 0.98 MJ/m³, to within about 0.16 from the k-points and how they are summed.", "In meV per magnetic atom, the energy along a less that along c is made of +0.45 from spin–orbit coupling in second variation with smearing, +0.14 from removing the smearing and −0.04 from the dipolar fields between the atoms (without a sample's shape). Half the change in each element's spin–orbit energy is Mn +0.06, Pt +0.16, Ga +0.00. That splits what two elements cause together equally between them, and would add up to the first part if second order were exact. Here the shares add up to +0.23, which is far from it, so they are at best a rough guide to which element causes the anisotropy.", "Orbital moments are means over a site's atoms, projected on orthogonalised (Löwdin) atomic orbitals, in second variation, and positive where parallel to the atom's spin.", "The dipolar part is summed over the spin density of the run without spin–orbit coupling. It leaves out each atom's field on itself, taking an atom to be all the points that lie nearest to it.", "In its projected form, r²SCAN sees the spin density only along the direction that is being tested, so a tilt of the spins away from that direction has no exchange field.", "The finest k-mesh has 5,400 points. The directions' energies are summed on it by tetrahedra, which have no smearing but converge more slowly with the k-mesh. The density, the spin and orbital moments and the elements' shares have a Gaussian smearing of 0.1 eV. The PAW data and the cutoff, of 627 eV, are the defaults of the DFT code."]}, "run_times": {"this_property": ["r²SCAN single point (12 atoms, 200 k-points, spin-polarised): 31 s on 4 vCPUs (Intel Xeon).", "NumPy and SciPy, dipolar sum over the spin density: 8 s on 4 vCPUs (Intel Xeon).", "r²SCAN single point with force-theorem magnetic anisotropy, continued from the converged state, 2 runs (12 atoms, 200 k-points, spin-polarised): 5.1 min (1,600-point k-mesh for the non-self-consistent bands) and 11 min (5,400-point k-mesh for the non-self-consistent bands) on 4 vCPUs (Intel Xeon).", "Together these used 68 vCPU-minutes."]}}